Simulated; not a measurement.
{"formula": "C14H20O5", "space_group": "P2_1", "property": "spin–orbit splittings at the band edges", "method": {"name": "r²SCAN with spin–orbit coupling", "program": "dft", "known_error": "In our tests on 11 semiconductors with no atom heavier than tellurium, r²SCAN's split-off energies were typically 5% under the measured ones (in Carrier and Wei, arXiv:cond-mat/0403409), while its gaps are usually too narrow, and its spin splittings have had only one test against measurement (Sakano et al., arXiv:1205.3005)."}, "notes": ["The bands, and so the gap, were made self-consistent with spin–orbit coupling, with no atom moved.", "Coordinates of k are in the reciprocal axes of the conventional cell.", "The remaining notes are on the crystal's structure and ground state.", "In a crystal of molecules, the gap in r²SCAN+rVV10 was typically 35 to 45% narrower than by G₀W₀ in our tests."], "structure": {"cell": {"a": 8.629, "b": 6.146, "c": 11.831, "beta": 100.09}, "sites": [["C", "2a", 0.0165, 0, 0.0866], ["C", "2a", 0.0403, 0.8208, 0.8118], ["C", "2a", 0.0919, 0.6296, 0.8699], ["C", "2a", 0.1177, 0.3798, 0.2024], ["C", "2a", 0.1232, 0.7107, 0.4637], ["C", "2a", 0.1427, 0.9049, 0.3899], ["C", "2a", 0.1737, 0.0606, 0.0993], ["C", "2a", 0.2253, 0.2504, 0.1582], ["C", "2a", 0.2597, 0.5497, 0.8826], ["C", "2a", 0.2819, 0.4149, 0.7782], ["C", "2a", 0.2785, 0.4482, 0.5765], ["C", "2a", 0.4288, 0.3192, 0.5845], ["C", "2a", 0.4367, 0.2876, 0.7947], ["C", "2a", 0.4451, 0.1606, 0.6848], ["H", "2a", 0.0226, 0.3509, 0.9585], ["H", "2a", 0.0297, 0.9823, 0.3585], ["H", "2a", 0.0375, 0.5937, 0.4188], ["H", "2a", 0.0839, 0.7612, 0.5428], ["H", "2a", 0.1234, 0.9221, 0.7769], ["H", "2a", 0.157, 0.5284, 0.248], ["H", "2a", 0.1934, 0.8587, 0.3152], ["H", "2a", 0.1743, 0.3419, 0.5598], ["H", "2a", 0.1841, 0.2979, 0.7608], ["H", "2a", 0.2193, 1.0244, 0.4397], ["H", "2a", 0.2543, 0.9605, 0.0611], ["H", "2a", 0.2814, 0.4397, 0.9565], ["H", "2a", 0.3481, 0.2981, 0.1678], ["H", "2a", 0.3501, 0.8612, 0.6798], ["H", "2a", 0.3945, 0.0112, 0.8729], ["H", "2a", 0.4393, 0.6989, 0.975], ["H", "2a", 0.431, 0.232, 0.5046], ["H", "2a", 0.4424, 0.5745, 0.3069], ["H", "2a", 0.4723, 0.9328, 0.4028], ["H", "2a", 0.4657, 0.9035, 0.189], ["O", "2a", 0.2763, 0.5595, 0.6834], ["O", "2a", 0.2734, 0.6052, 0.4924], ["O", "2a", 0.3168, 0.0109, 0.6655], ["O", "2a", 0.3726, 0.7219, 0.8997], ["O", "2a", 0.4511, 0.1484, 0.8918]], "relaxed_in": "r²SCAN+rVV10", "starting_structure": "a measured one from the Crystallography Open Database"}, "values": {"r²SCAN_gap_without_the_coupling_eV": 4.5, "r²SCAN_gap_with_the_coupling_eV": 4.5, "valence_top_at": "near k = (0.5, 0.42, −0.5)", "conduction_bottom_at": "zone-boundary point k = (0.5, 0, −0.5)", "valence_spin_splitting_meV": 1, "conduction_spin_splitting_meV": 0, "conduction_spin_splitting_coefficient_α_eV_Å": "under 0.05"}, "ground_state": {"method": "r²SCAN+rVV10", "program": "dft", "energy_above_hull_meV_per_atom": 173, "magnetic_order": "none"}, "notes_on_the_results": {"notes": ["Without the coupling, neither edge is a threefold level that lies clear of the other bands, so no split-off energy is given.", "Spins at the valence edge: the band's two branches lie within 1 meV of each other. The edge lies 0.085 Å⁻¹ from the zone-boundary point k = (0.5, 0.5, −0.5), where time reversal makes them meet, and 1.9 meV higher than the band there. That is more than the splitting, so the edge has been moved by something else, and no linear coefficient describes it.", "Spins at the conduction edge: the band's two branches lie within 1 meV of each other. Near the zone-boundary point k = (0.5, 0, −0.5) they have no splitting that is linear in k, or one with a coefficient under 0.05 eV Å.", "The remaining notes are on the crystal's structure and ground state.", "Its volume ends 8% smaller than in the measured structure from which it began. The calculation leaves out thermal and zero-point expansion."]}, "run_times": {"this_property": ["r²SCAN single point, 2 runs (78 atoms): 9 s (18 k-points) and 12 s (60 k-points) on 16 vCPUs (AMD EPYC).", "r²SCAN single point with band energies, 3 runs (78 atoms, 18 k-points): from 12 s (bands at 20 k-points) to 29 s (bands at 31 k-points) on 16 vCPUs, summing to 68 s.", "r²SCAN+SOC single point with band energies (78 atoms, 18 k-points, with a search for the band edges over many further k-points): 7.7 min on 16 vCPUs (Intel Xeon).", "Together these used 2.4 vCPU-hours."]}}